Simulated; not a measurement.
{"formula": "Cu3In2GaSe6", "space_group": "C2", "property": "point defect", "of": {"defect": "Ga on In's site", "site": ["In", "2b", 0, 0.7516, 0.5]}, "method": {"name": "r²SCAN supercell at one k-point, searched from several starting structures in PBEsol, corrected for its size, and set against HSE06's band edges", "program": "VASP 6.6.1, with our DFT code for the band edges and the permittivity, and pydefect 0.10.1 for the correction"}, "notes": ["Charges from +2 to −2 were calculated, in a supercell of 72 atoms whose images lie 11.5 Å apart. There, at one mean-value k-point, away from Γ, VASP relaxed 17 defect structures with PBEsol, and then, with r²SCAN, the best at each charge that the defect held. A relaxation stops, often at its first step in the second functional, once it is predicted to gain under 4 meV more in the first or 8 meV in the second, and that gain is counted. One that runs out of steps may have up to 50 meV left. The size correction (after Kumagai and Oba) uses a static permittivity of 11.7 to 12.3 by axis, from our DFT code's perturbation theory with r²SCAN. That functional gives this crystal a direct gap of only 0.20 eV, so the permittivity is a rough one, from a coarse k-mesh that avoids the points of high symmetry. Of three sites it is on the one that is lowest at a charge of 0, by 0.02 and 0.06 eV in PBEsol. Its other charges were started only there, and on another site its levels may differ.", "An electron that might trap itself beside it wasn't sought. Only the nearest neighbours are listed, so longer bonds may be left out.", "The remaining notes are on the crystal's structure and ground state.", "r²SCAN puts Cu's and Ag's filled d levels too high, so such a compound's gap is typically 0.6 to 1.1 eV too narrow, and can close."], "structure": {"cell": {"a": 8.107, "b": 11.491, "c": 12.828, "beta": 108.41}, "sites": [["Cu", "2a", 0, 0, 0], ["Cu", "2b", 0, 0.2508, 0.5], ["Cu", "4c", 0.1661, 0.502, 0.3288], ["Cu", "4c", 0.1717, 0.7517, 0.8412], ["In", "2a", 0, 0.501, 0], ["In", "2b", 0, 0.7516, 0.5], ["In", "4c", 0.1656, 1.0014, 0.3295], ["Ga", "4c", 0.1659, 0.2509, 0.8318], ["Se", "4c", 0.0745, 0.6287, 0.6802], ["Se", "4c", 0.0765, 0.8686, 0.1552], ["Se", "4c", 0.089, 0.3692, 0.1752], ["Se", "4c", 0.0968, 0.1321, 0.6652], ["Se", "4c", 0.2306, 0.3798, 0.4897], ["Se", "4c", 0.2326, 0.1303, -0.0034]], "relaxed_in": "r²SCAN", "starting_structure": "a calculated one from the Materials Project"}, "values": {"host_band_gap_eV": 0.95, "stable_charges": [0], "transition_levels": [], "formation_energy_with_fermi_level_at_valence_band_top_eV": {"0": 0.0}, "formation_energy_with_fermi_level_in_mid_gap_eV": 0.0, "growth_for_these_energies": {"favours_the_defect": "most", "chemical_potentials_from_elements_at_0_K_eV": {"Ga": -1.34, "In": -1.28}, "in_equilibrium_with": ["solid CuGaSe₂ from the Materials Project", "solid CuInSe₂ from the Materials Project"]}}, "ground_state": {"method": "r²SCAN", "program": "our DFT code", "energy_above_hull_meV_per_atom": 4, "magnetic_order": "none"}, "notes_on_the_results": {"notes": ["Aligned by the mean electrostatic potential, HSE06's valence-band top lies 0.58 eV below r²SCAN's, and its conduction-band bottom 0.17 eV above r²SCAN's, whose gap is 0.20 eV with the supercell's settings. Unless it is said below, a deep level stays put while those edges move, so its depth changes by that edge's shift.", "The defect is neutral at every Fermi level, with no level in the gap.", "At a charge of 0, it has 4 Se at 2.44 Å, where In had 4 Se at 2.61 Å.", "These energies put the crystal 4 meV per atom above its competing phases of other formulas, which is within the functional's error, so it is taken as level with them, which narrows the chemical potentials' range or fixes them."], "on_the_method": {"known_error": "This sort of defect wasn't checked systematically, but donors' levels deeper than 0.1 eV were 0.4 eV from measured ones on average, and anion vacancies' 0.6 eV; formation energies were 0.5 eV off for Schottky and Frenkel pairs, nearly all in halides, and a like calculation of neutral oxygen vacancies was 0.8 eV off."}}, "run_times": {"this_property": ["Our DFT code, r²SCAN single point (24 atoms, 18 k-points): 31 s on 4 vCPUs (AMD EPYC).", "Our DFT code, HSE06 single point, 2 runs (24 atoms, 30 k-points): 5.0 to 5.2 min each on 32 vCPUs (AMD EPYC).", "Our DFT code, HSE06 single point with band energies (24 atoms, 30 k-points, bands at 5 k-points): 8.4 min on 32 vCPUs (AMD EPYC).", "Our DFT code, r²SCAN single point with band energies (24 atoms, 45 k-points, bands at 4 k-points): 22 s on 16 vCPUs (AMD EPYC).", "Our DFT code, r²SCAN DFPT permittivity and Born charges with their ground state (24 atoms, 18 k-points): 20 min on 16 vCPUs (AMD EPYC).", "Our DFT code, r²SCAN DFPT Γ-point phonons with their ground state (24 atoms, 18 k-points): 3.8 min on 16 vCPUs (AMD EPYC).", "pydefect, finite-size charge corrections, 12 runs: 2 to 4 s each on 4 vCPUs (AMD EPYC), summing to 36 s.", "Its runs, timed or not, include those on the perfect crystal, and any on an element, but not those behind its hull of competing phases."]}}